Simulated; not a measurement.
{"property": "binding of a point defect to a dislocation", "host": "BAs", "host_structure": "zinc-blende", "dislocation": "90° Shockley partial", "burgers_vector": "1/6⟨112⟩, 1.95 Å long", "line": "⟨110⟩", "glide_plane": "{111}", "core": "B core", "form": "glide set, with the double-period reconstruction", "defect": "O in place of As", "series": ["Substitutes for As, and its vacancy, at the 90° Shockley partial (B core; double period) in BAs, by defect", "O in place of As at the dislocations of BAs, by dislocation"], "definition": "The defect's energy in the perfect crystal less that at its best place found at the core, each over the same cell without it, so that a positive value means attraction. The defect is defined by the atoms added and removed, and may take any shape. The main value has the Fermi level at the middle of each method's own gap, and on each side the charge that HSE06 makes stable there, among those found. The cores' own bands keep their filling.", "cell": "A periodic cell of 576 atoms, 13.5 Å long along the line, has two straight dislocations of opposite sign, joined by a ribbon of intrinsic stacking fault. Each lies 17 Å from the nearest other, and the cell was strained to cancel its mean stress, except along the line. The two cores are chemically unlike, and can carry opposite charges, which shifts each one's electrostatic potential. One dislocation takes the defect.", "method": "Plane-wave PAW DFT in our DFT code, at 0 K, with no vibrations or spin–orbit coupling. Every run has a cutoff of 330 eV (the middle of its fade, and below the program's default for many elements), with our DFT code's larger frozen core for As, and Gaussian smearing of 0.01 eV. r²SCAN relaxed the structures, at its own lattice. The values in HSE06 and a dielectric-dependent r²SCAN hybrid (10.7% exact exchange, which is 1/ε∞ in r²SCAN) are single points on those. Each supercell's energy follows our DFT code's search for lower electronic states, magnetic ones included. The reference is a perfect supercell of 576 atoms with the same length along the line. Forces are under 0.02 eV/Å, at the k-point (¼, ¼, ¼). Charged cells have Kumagai and Oba's correction, with r²SCAN's static permittivity (a mean of 9.4), and the two cells are aligned by the potential at the atoms farthest from the cores. A charge counts only where our own test finds its carriers bound to the defect, and not spread through the cell or along a core. A carrier that only a hybrid's own relaxation would trap is missed.", "search": "At the core the learned potential PET-MAD made 65 relaxations, from unlike sites and from random leaps. At each charge of the main search another learned potential relaxed 45 starts. DFT relaxed 14 structures: the lowest of those and some sites picked for their strain or bonding, and at other charges its own lowest and some with a bond opened. The perfect crystal was searched likewise, with 6 in DFT.", "known_errors": "This kind of calculation missed its small check against measurements. In Si, r²SCAN binds neutral O 44% and neutral B 90% more strongly than measured, and neutral Au 53% more weakly, though measurements average over sites. A weaker check of sites, mostly against images of nitride alloys, passed with 9 of 10: in eight cases in GaN, AlN and diamond (four from one experiment) r²SCAN puts the solute on the observed side of the core, as its size alone would, and in GaN it picks the dislocation that gathers more Al, but not the one that gathers more Mg. Binding energies in other hosts, and the charge levels, are unchecked. In 15 repeats, a cell with 1.8 times the atoms changed r²SCAN's binding by 0.025 eV (3%) on average, and by up to 0.08 eV (20%) for a charged dopant in GaAs. In 5, a longer line changed it by 0.016 eV (1%) on average. In 29 random cases, two searches from different seeds, one twice as wide and neither with exchanges of atoms, gave main values within 0.05 eV in 25. For a vacancy and an interstitial in SiC they differed by 0.6 and 0.7 eV (19 and 66%). In 6 cases the energy at some charge differed by over 0.1 eV, so the other charges and the levels are less sure. On 67 bindings in 14 semiconductors, r²SCAN in VASP differed by 0.024 eV (2%) on average, and at most by 0.18 eV (43%), for Cu in InP. That leaves out five in which VASP ended in another spin state, and those in which it gave no value. In 58 tests of r²SCAN, PBEsol and RPBE on small cells, these settings gave forces within 0.5% of those at 600 eV with the default cores.", "doubts": ["A charged defect's binding here includes the electrostatic potential of a charged line, which depends on the distance to the other core, and in a real crystal on its screening.", "Some of these results are doubtful; see the notes after them."], "charge": {"at_the_core": 1, "in_the_perfect_crystal": 0}, "binding_energy_eV": {"r²SCAN": 1.88, "HSE06": 2.16, "dielectric-dependent r²SCAN hybrid": 2.02}, "agreement": "All find attraction. They span 0.28 eV, or 14% of their mean size.", "by_charge": {"+2": {"r²SCAN at the core": "leaves holes in a band", "r²SCAN in the perfect crystal": "not calculated"}, "+1": {"r²SCAN at the core": "2 B at 1.41–1.42 Å, 0.0 μB", "r²SCAN in the perfect crystal": "2 B at 1.47 Å, 0.0 μB", "binding_eV": {"r²SCAN": 2.51, "HSE06": 2.64}}, "0": {"r²SCAN at the core": "changes the other dislocation's bonds, probably by passing carriers to it", "r²SCAN in the perfect crystal": "2 B at 1.45 Å, 1.0 μB"}, "−1": {"r²SCAN at the core": "changes the other dislocation's bonds, probably by passing carriers to it", "r²SCAN in the perfect crystal": "2 B at 1.42 Å, 0.0 μB"}}, "charge_levels": {"about": "Transitions between the charges that count, in eV above the perfect crystal's valence edge, so with no shallow, hydrogen-like ones. HSE06 has only the charges that r²SCAN makes stable, or nearly so, in or near its gap, at the core or in the crystal. The core's are given only within the window in which the clean core stays neutral, as judged by the clean array's bands and by opening a bond to trap two carriers.", "r²SCAN": {"crystal's_gap": 1.4, "in_the_perfect_crystal": {"+1/0": 0.07, "0/−1": 0.67}, "window": [0.11, 0.54], "at_the_core": "none found", "binding_eV_with_the_Fermi_level_at_the_window's_ends": [2.47, 2.04]}, "HSE06": {"crystal's_gap": 1.84, "in_the_perfect_crystal": {"+1/0": 0.44, "0/−1": 0.98}, "window": [0.13, 0.98], "at_the_core": "none found", "binding_eV_with_the_Fermi_level_at_the_window's_ends": [2.64, 2.1]}}, "by_place": {"about": "r²SCAN's binding at each unlike place that it relaxed, with the charge +1 there and in the perfect crystal.", "columns": ["x from the core's middle (Å)", "y", "the clean site's volume (% over the crystal's)", "nearest atoms", "binding (eV)"], "rows": [[-0.1, -1.2, 5.0, "2 B at 1.41–1.42 Å", 2.51], [0.1, -1.1, 5.2, "2 B at 1.40–1.42 Å", 2.51], [-0.8, -0.3, 5.0, "2 B at 1.43–1.44 Å", 2.27], [0.8, -0.3, 5.2, "2 B at 1.43–1.45 Å", 2.23], [2.2, 4.8, -4.8, "3 B at 1.61–1.63 Å", 0.92], [-2.7, -3.1, 8.6, "2 B at 1.44–1.45 Å", 0.9], [9.2, 7.9, 0.3, "2 B at 1.47 Å", 0.03, "between the dislocations"]]}, "structures_in_r²SCAN": {"about": "Of the main states. Atoms are given in Å from the guest, with z along the line, and at the core y normal to {111}. The crystal's nearest neighbours are 2.07 Å apart. A Löwdin charge depends on its basis, and suits only a comparison of the two places.", "clean_core": {"period_ang": 6.77, "in_6.77_ang_of_line": {"rings_of_3_4_5_or_7_atoms": {"5": 4, "7": 8}, "atoms_without_their_four_usual_neighbours": {"B bonded to 3 As and 1 B": 4}}, "shortest_and_longest_bonds_ang": {"B–As": [2.0, 2.22], "B–B": [1.79, 1.79]}, "least_and_greatest_bond_angle_deg": [91, 134]}, "at_the_core": {"ang_from_the_core's_middle": 1.2, "side": "away from the extra half-plane (stretched)", "clean_site's_Voronoi_volume_percent_over_the_crystal's": 5.0, "clean_site's_neighbours": {"B": 4}, "electron's_potential_energy_at_the_clean_site_over_the_far_atoms'_eV": 0.79, "nearest_atoms": "2 B at 1.41–1.42 Å", "ang_off_its_site": 0.84, "host_atoms_that_moved_over_0.3_bonds": 0, "Lowdin_charge_e": -0.42, "moment_added_to_the_cell_muB": 0.0, "charge_correction_eV": 0.09, "atoms": ["O 0.00 0.00 0.00", "B 0.85 0.87 0.71", "B 0.13 -1.41 -0.10", "B 2.48 1.24 0.08", "As -1.86 -2.25 -0.12", "As 1.24 -2.30 1.51", "As 0.75 0.46 2.90", "B -2.76 1.37 -0.04", "As 1.19 -2.19 -1.83", "B -0.65 1.56 -3.00", "As 0.11 3.17 1.38", "As -3.03 0.51 1.73", "B 0.32 -1.58 3.20", "B -2.90 -1.59 1.58", "As -3.23 0.49 -1.77"]}, "in_the_perfect_crystal": {"nearest_atoms": "2 B at 1.45 Å", "ang_off_its_site": 0.67, "host_atoms_that_moved_over_0.3_bonds": 0, "Lowdin_charge_e": -0.42, "moment_added_to_the_cell_muB": 1.0, "guest's_Hirshfeld_moment_muB": 0.05, "relaxation_volume_from_the_cell's_pressure_ang3": -2.3, "atoms": ["O 0.00 0.00 0.00", "B 1.23 0.76 0.00", "B -0.31 -1.41 0.00", "B -1.67 1.18 1.92", "B -1.67 1.18 -1.92", "As 0.47 -2.36 1.70", "As 2.38 0.34 1.70", "As 0.47 -2.36 -1.70", "As 2.38 0.34 -1.70", "As 1.31 3.00 0.00", "As -2.39 -2.24 0.00", "B 2.42 -1.71 1.73", "B 2.42 -1.71 -1.73", "As -0.54 0.38 3.38", "As -0.54 0.38 -3.38"]}}, "notes_on_the_results": {"doubts": ["In r²SCAN the clean cell would itself take up charge at that Fermi level, so the neutral line isn't the true reference there.", "Our DFT code warned of gap_may_close in HSE06 and the dielectric-dependent r²SCAN hybrid."]}, "run_times": ["r²SCAN relaxation of the host alone in the dipole's cell, with a search for lower electronic states, in our DFT code (576 atoms): 20 s on one H100.", "a search of a defect's sites and shapes, with the learned potential PET-MAD, 2 runs (576 atoms): 322 to 578 s each on 16 vCPUs (AMD EPYC, Intel Xeon).", "r²SCAN relaxation of the defect in the dipole's cell, with a search for lower electronic states, in our DFT code, 14 runs (576 atoms): 23 to 74 s each on one H100.", "relaxations with a learned potential, and not DFT, 8 runs (576 atoms): 4 to 13 s each on one shared H100.", "r²SCAN relaxation of the host after the guest has left, in the dipole's cell, with a search for lower electronic states, in our DFT code (576 atoms): 25 s on one H100.", "HSE06 single point of the defect in the dipole's cell, with a search for lower electronic states, in our DFT code (576 atoms): 37 s on one H100.", "HSE06 single point of the host alone in the dipole's cell, with a search for lower electronic states, in our DFT code (576 atoms): 34 s on one H100.", "r²SCAN relaxation of carriers that the clean core traps, in the dipole's cell, with a search for lower electronic states, in our DFT code, 2 runs (576 atoms): 23 to 40 s each on one H100.", "dielectric-dependent r²SCAN hybrid single point of the defect in the dipole's cell, with a search for lower electronic states, in our DFT code (576 atoms): 45 s on one H100.", "dielectric-dependent r²SCAN hybrid single point of the host alone in the dipole's cell, with a search for lower electronic states, in our DFT code (576 atoms): 42 s on one H100.", "r²SCAN relaxation of the host alone in the perfect supercell, with a search for lower electronic states, in our DFT code (576 atoms): 20 s on one H100.", "r²SCAN relaxation of the defect in the perfect supercell, with a search for lower electronic states, in our DFT code, 6 runs (576 atoms): 27 to 70 s each on one H100.", "HSE06 single point of the defect in the perfect supercell, with a search for lower electronic states, in our DFT code, 3 runs (576 atoms): 36 to 50 s each on one H100.", "HSE06 single point of the host alone in the perfect supercell, with a search for lower electronic states, in our DFT code (576 atoms): 38 s on one H100.", "dielectric-dependent r²SCAN hybrid single point of the defect in the perfect supercell, with a search for lower electronic states, in our DFT code (576 atoms): 46 s on one H100.", "dielectric-dependent r²SCAN hybrid single point of the host alone in the perfect supercell, with a search for lower electronic states, in our DFT code (576 atoms): 47 s on one H100."]}